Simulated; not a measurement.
{"formula": "BaZrGe2O7", "space_group": "C2", "property": "second-order optical susceptibility", "method": {"name": "r²SCAN perturbation theory to third order, for the electrons at low frequency with the ions held", "program": "The DFT code, with our own scripts for the figures over directions", "known_error": "In our tests on 17 crystals with gaps over 1.5 eV in r²SCAN, a main entry was typically 15% from the one measured with infrared light and at worst 3 times it, in NaNO₂, and small entries were far rougher."}, "notes": ["The response has local fields but no excitons, and keeps r²SCAN's own gap, which is about 4.5 eV on its k-mesh, though a mesh can miss the band edges.", "d is half of χ⁽²⁾, in Voigt's notation with x along a, y along b and z normal to both. Symmetry, and Kleinman's at low frequency, gives the entries that aren't listed, and all change sign in the inverted crystal.", "A powder's d is Kurtz and Perry's root mean square over orientations, which ignores phase matching. The largest d is a size, without its sign.", "Miller's ratio is the powder's d over the cube of the mean linear susceptibility.", "The remaining notes are on the crystal's structure and ground state.", "The gap in r²SCAN is typically 20 to 30% too narrow, by our tests."], "values": {"powder_d_pm_per_V": 1.21, "largest_d_with_pump_and_harmonic_polarised_alike_pm_per_V": 1.74, "light_polarised_for_that_d": "at θ = 44° from z and φ = 131° from x", "d_pm_per_V": {"d22": -1.25, "d14": -1.14, "d23": 0.97, "d16": -0.12}, "refractive_indices_for_light_polarised": {"at θ = 25° from z and φ = 180° from x": 1.856, "along b": 1.876, "at θ = 65° from z and φ = 0° from x": 1.912}, "miller_ratio_pm_per_V": 0.074}, "structure": {"cell": {"a": 7.39, "b": 8.972, "c": 4.878, "beta": 98.95}, "sites": [["Ba", "2a", 0, 0, 0], ["Zr", "2a", 0, 0.587, 0], ["Ge", "4c", 0.2139, 0.2656, 0.433], ["O", "2b", 0, 0.1872, 0.5], ["O", "4c", 0.1349, 0.7664, 0.2594], ["O", "4c", 0.1669, 0.4296, 0.2391], ["O", "4c", 0.2057, 0.628, 0.7733]], "relaxed_in": "r²SCAN", "starting_structure": "a calculated one from the Alexandria database"}, "ground_state": {"method": "r²SCAN", "program": "dft", "energy_above_hull_meV_per_atom": 49, "magnetic_order": "none"}, "run_times": {"this_property": ["r²SCAN DFPT Raman tensors and χ⁽²⁾ with their ground state (11 atoms, 36 k-points, 80-point k-mesh for the density and further k-points of its own for the field's response): 99 s on 16 vCPUs (Intel Xeon)."]}}